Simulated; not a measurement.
{"formula": "Cu5Au6In", "space_group": "P2/m", "property": "electric field gradients and quadrupole couplings", "method": {"name": "r²SCAN", "program": "dft", "known_error": "These runs use's own PAW data, which differ from the ground state's."}, "notes": ["The gradients are for atoms at rest. Vzz is the tensor's principal value of largest size. A coupling is the size of eQVzz/h, for the isotope's tabulated quadrupole moment Q (Stone, IAEA, INDC(NDS)-0833, 2021). A site's number counts its element's sites in the structure's order.", "Spin–orbit coupling is left out, which can move the gradients at and beside Au and In. In our tests it moved some heavy elements' by next to nothing, and Bi's in Bi₂Se₃ by over half."], "caution": "Some of these results are doubtful; see the notes after them.", "values": {"sites": {"Cu1": {"Vzz_1e21_V_per_m2": -1.73, "asymmetry": 0.94, "isotope": "63Cu", "quadrupole_coupling_size_MHz": 9.22, "highest_NQR_line_MHz": 5.25}, "Cu2": {"Vzz_1e21_V_per_m2": -0.7, "asymmetry": 0.05, "isotope": "63Cu", "quadrupole_coupling_size_MHz": 3.73, "highest_NQR_line_MHz": 1.86}, "Cu3": {"Vzz_1e21_V_per_m2": 0.81, "asymmetry": 0.1, "isotope": "63Cu", "quadrupole_coupling_size_MHz": 4.3, "highest_NQR_line_MHz": 2.16}, "Au1": {"Vzz_1e21_V_per_m2": 5.47, "asymmetry": 0.79, "Vzz_axis": "at 64° to its shortest bond (to Cu)", "isotope": "197Au", "quadrupole_coupling_size_MHz": 72.4, "highest_NQR_line_MHz": 39.8}, "Au2": {"Vzz_1e21_V_per_m2": 5.3, "asymmetry": 0.33, "Vzz_axis": "at 36° to its shortest bond (to Cu)", "isotope": "197Au", "quadrupole_coupling_size_MHz": 70.1, "highest_NQR_line_MHz": 35.7}, "In": {"Vzz_1e21_V_per_m2": -4.07, "asymmetry": 0.82, "isotope": "115In", "quadrupole_coupling_size_MHz": 75.9, "highest_NQR_line_MHz": 11.9}}}, "structure": {"cell": {"a": 4.589, "b": 5.895, "c": 6.907, "beta": 100.1}, "sites": [["Cu", "1a", 0, 0, 0], ["Cu", "2m", 0.2999, 0, 0.6782], ["Cu", "2n", 0.3086, 0.5, 0.6732], ["Au", "2j", 0.5, 0.2387, 0], ["Au", "4o", 0.2025, 0.2452, 0.3513], ["In", "1b", 0, 0.5, 0]], "relaxed_in": "r²SCAN", "starting_structure": "a calculated one from the Alexandria database"}, "ground_state": {"method": "r²SCAN", "program": "dft", "energy_above_hull_meV_per_atom": 27, "magnetic_order": "none"}, "notes_on_the_results": {"notes": ["At Au1, a coarser mesh of k-points changes the gradient by 6%.", "At Au2, a coarser mesh of k-points changes the gradient by 10%.", "By Löwdin's projections in the DFT code, Au1's d orbitals hold 9.72 electrons, and dxy + dx²−y² − (dxz + dyz)/2 − dz² is +0.02, with z along the axis of Vzz; Au2's d orbitals hold 9.76 electrons, and dxy + dx²−y² − (dxz + dyz)/2 − dz² is +0.01, with z along the axis of Vzz. These counts move charge from anions to cations, so they compare only between sites with like neighbours, and to about 0.03 electron. A positive imbalance makes Vzz more positive, but uneven p orbitals, which aren't counted, often outweigh it.", "The gradient at Au1 and Au2 is less sure than the known error says. Those of linear gold(I) were 11 to 38% too small, and those of square-planar gold(III) up to 1.9 mm/s off, most of all where the measured one is near zero.", "At Cu1, Cu2, Cu3 and In, a coarser mesh of k-points may change the gradient by up to a quarter, or by 0.04 × 10²¹ V/m² where it is small.", "Where the asymmetry is near 1, Vzz's sign and axis say little."]}, "run_times": {"this_property": ["r²SCAN single point with electric field gradients (12 atoms, 1,008 k-points): 58 s on 16 vCPUs (Intel Xeon).", "r²SCAN single point with electric field gradients on a coarser k-mesh as a check (12 atoms, 490 k-points): 22 s on 4 vCPUs (AMD EPYC).", "r²SCAN single point (12 atoms, 504 k-points): 41 s on 16 vCPUs (AMD EPYC).", "Together these used 28 vCPU-minutes."]}}